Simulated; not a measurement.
{"formula": "Y2CoRhAl", "space_group": "Imm2", "property": "a calculation that gave no result", "of": {"calculation": "a calculation of field gradients", "settings": {"element": "Al", "spin_orbit": false}}, "method": {"name": "a calculation of field gradients, for the crystal as relaxed in r²SCAN", "program": "dft"}, "notes": ["The remaining notes are on the crystal's structure and ground state.", "r²SCAN puts the magnetic metals Cr, Fe and Co too low in energy beside many of their compounds, so one that has been made can seem unstable, most of all where that element is among its competing phases."], "caution": "The crystal's structure or ground state is in some doubt; see the notes after the results.", "structure": {"cell": {"a": 4.015, "b": 8.463, "c": 5.718}, "sites": [["Y", "4d", 0, 0.3009, 0], ["Co", "2a", 0, 0, 0.2525], ["Rh", "2a", 0, 0, 0.7368], ["Al", "2b", 0, 0.5, 0.5101]], "relaxed_in": "r²SCAN", "starting_structure": "a calculated one from the Open Quantum Materials Database"}, "ground_state": {"method": "r²SCAN", "program": "dft", "energy_above_hull_meV_per_atom": 38, "magnetic_order": "antiferromagnetic"}, "notes_on_the_results": {"notes": ["The electrons settled in another state when they were calculated again.", "The remaining notes are on the crystal's structure and ground state.", "Only some starts reach its moments, and DFT often gives such a metal moments that the real one lacks, so this one's may not be real."]}, "run_times": {"this_calculation": ["r²SCAN single point with electric field gradients, 3 runs (10 atoms, 2,000 k-points, spin-polarised): 6.2 to 7.9 min each on 16 vCPUs (AMD EPYC), summing to 21 min."]}}